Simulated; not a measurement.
{"title": "S in place of Si, by its depth in Si(001)-2×1", "sort": "surface segregation", "process": "epitaxy on Si from the vapour, or its doping, pretreatment or contamination", "equation": "S (deep) + Si (shallow) → S (shallow) + Si (deep)", "surface": "Si(001)-2×1: rows of dimers, eight to a cell. It is clean.", "series": [{"series": "surface segregation, as the dopant changes (crystal: Si; face: (001)-2×1; cover: none)", "what_changes": "the dopant", "here": "S"}, {"series": "surface segregation, as the crystal changes (dopant: S; face: (001)-2×1; cover: none)", "what_changes": "the crystal", "here": "Si"}, {"series": "surface segregation, as the face changes (dopant: S; crystal: Si; cover: none)", "what_changes": "the face", "here": "(001)-2×1"}, {"series": "surface segregation, as the cover changes (dopant: S; crystal: Si; face: (001)-2×1)", "what_changes": "the cover", "here": "none"}, {"series": "surface segregation, as the strain changes (dopant: S; crystal: Si; face: (001)-2×1; cover: none)", "what_changes": "the strain", "here": "none"}, {"series": "surface segregation, as the top layers change (dopant: S; crystal: Si; face: (001)-2×1; cover: none)", "what_changes": "the top layers", "here": "the crystal's own"}], "method": {"slab": "The slab has 14 atomic layers, and was built at the bulk's r²SCAN+rVV10 lattice constants. Its lowest two layers are held, as is the underside's ending of H. The top's reconstruction and cover were chosen, and weren't tested against others. The dopant was relaxed from the lattice's sites, and from those with four neighbours in the lattice also with one bond stretched. No other form, such as an interstitial, was searched for. For this record DFT relaxed all but the 64 held atoms of the slab's 256 (Si₂₂₃H₃₂S), in a periodic cell of 15.37 by 15.37 Å at 90° (2.36 nm²) that is 32.5 Å high.", "dft": "Plane-wave PAW DFT in our DFT code, with a cutoff of 510 eV (around which the plane waves fade out), the single k-point (0.25, 0.25), Gaussian smearing of 0.02 eV and a dipole correction. Structures were converged on r²SCAN+rVV10's own forces, to 0.03 eV/Å unless a doubt says otherwise, by our optimiser, in which a learned potential only chooses the next point. Each energy is then a single point with a search for lower electronic states, magnetic ones included. The values in HSE06-D3(BJ), rev-vdW-DF2 and RPBE are such single points on r²SCAN+rVV10's structures, and not those methods' own minima or saddles. RPBE has no dispersion term, so can put a state that dispersion binds, as it does a large adsorbed molecule, far too high. The values on a finer k-mesh are single points on the same structures.", "search": "Each slab was relaxed by DFT from the built lattice, with no search for rebuilt forms, so a lower form may exist."}, "known_errors": ["This sort of step missed our check against measurements. Against 6 measured segregation enthalpies on Si(001) and Ge(001), r²SCAN+rVV10 was off by 0.29 eV on average (53% of their mean size), and too low in 4. On the same structures the error was 0.30 eV (53%) in HSE06-D3(BJ), 0.26 eV (47%) in rev-vdW-DF2, 0.28 eV (51%) in RPBE. Of 9 differences over 0.3 eV between those cases, r²SCAN+rVV10 had the right sign in 8, and was off by 0.39 eV (72%) on average. The references are all one laboratory's, from growth that may not have reached equilibrium, and no compound was checked.", "On our structures, mostly of non-metals, VASP's single points repeated 133 of r²SCAN+rVV10's barriers to 0.008 eV on average (1% of their mean size), and 159 reaction energies to 0.012 eV (1%). A finer k-mesh moved such values by under 0.01 eV on average (under 1%), and by 0.17 eV at most.", "Segregation energies can depend more on the k-mesh than that average, where the dopant gives a carrier. A dopant can also give its carrier to the surface's own states, and its energy then needn't have levelled off by the deep reference's layer.", "Energies are electronic ones, extrapolated to no smearing, with no zero-point, thermal or entropy terms and no spin–orbit coupling. They hold for this slab and coverage, and the slab's size wasn't varied for this case."], "doubts": ["Some of these results are doubtful; see the notes after them."], "values": [{"quantity": "segregation energy to the top atomic layer", "definition": "The neutral slab's energy with the S atom there, less that with it in the ninth atomic layer, so it's negative where the shallower site is favoured. There is one S atom to 236 Å² of the face, so neither state is the dilute bulk's. A state whose carrier was spread out was also relaxed from the structure and moments of one in which it's trapped.", "eV": {"r²SCAN+rVV10": -3.1, "HSE06-D3(BJ)": -3.28, "rev-vdW-DF2": -2.89, "RPBE": -2.94, "r²SCAN+rVV10 on a finer k-mesh": -3.02}, "agreement": "The slab's 3 methods with dispersion agree on the sign, and span 0.39 eV, or 13% of r²SCAN+rVV10's value. RPBE, without dispersion, has the same sign as r²SCAN+rVV10."}, {"quantity": "segregation energy to the second atomic layer", "definition": "As for the value before, at this site.", "eV": {"r²SCAN+rVV10": -1.21, "HSE06-D3(BJ)": -1.37, "rev-vdW-DF2": -1.04, "RPBE": -1.04, "r²SCAN+rVV10 on a finer k-mesh": -1.13}, "agreement": "The slab's 3 methods with dispersion agree on the sign, and span 0.33 eV, or 27% of r²SCAN+rVV10's value. RPBE, without dispersion, has the same sign as r²SCAN+rVV10."}, {"quantity": "segregation energy to the third atomic layer (between the dimer rows)", "definition": "As for the value before, at this site.", "eV": {"r²SCAN+rVV10": -0.22, "HSE06-D3(BJ)": -0.26, "rev-vdW-DF2": -0.19, "RPBE": -0.24, "r²SCAN+rVV10 on a finer k-mesh": -0.19}, "agreement": "The slab's 3 methods with dispersion agree on the sign, and span 0.07 eV, or 32% of r²SCAN+rVV10's value. RPBE, without dispersion, has the same sign as r²SCAN+rVV10."}, {"quantity": "segregation energy to the third atomic layer (under a dimer row)", "definition": "As for the value before, at this site.", "eV": {"r²SCAN+rVV10": -1.23, "HSE06-D3(BJ)": -1.3, "rev-vdW-DF2": -0.99, "RPBE": -0.99, "r²SCAN+rVV10 on a finer k-mesh": -1.15}, "agreement": "The slab's 3 methods with dispersion agree on the sign, and span 0.31 eV, or 25% of r²SCAN+rVV10's value. RPBE, without dispersion, has the same sign as r²SCAN+rVV10."}, {"quantity": "segregation energy to the fourth atomic layer (between the dimer rows)", "definition": "As for the value before, at this site.", "eV": {"r²SCAN+rVV10": -0.26, "HSE06-D3(BJ)": -0.21, "rev-vdW-DF2": -0.25, "RPBE": -0.23, "r²SCAN+rVV10 on a finer k-mesh": -0.25}, "agreement": "The slab's 3 methods with dispersion agree on the sign, and span 0.05 eV, or 19% of r²SCAN+rVV10's value. RPBE, without dispersion, has the same sign as r²SCAN+rVV10."}, {"quantity": "segregation energy to the fourth atomic layer (under a dimer row)", "definition": "As for the value before, at this site.", "eV": {"r²SCAN+rVV10": -1.85, "HSE06-D3(BJ)": -1.52, "rev-vdW-DF2": -1.46, "RPBE": -1.55, "r²SCAN+rVV10 on a finer k-mesh": -1.82}, "agreement": "The slab's 3 methods with dispersion agree on the sign, and span 0.39 eV, or 21% of r²SCAN+rVV10's value. RPBE, without dispersion, has the same sign as r²SCAN+rVV10."}, {"quantity": "segregation energy to the sixth atomic layer", "definition": "As for the value before, at this site.", "eV": {"r²SCAN+rVV10": -0.19, "HSE06-D3(BJ)": -0.24, "rev-vdW-DF2": -0.12, "RPBE": -0.14, "r²SCAN+rVV10 on a finer k-mesh": -0.2}, "agreement": "The slab's 3 methods with dispersion agree on the sign, and span 0.12 eV, or 63% of r²SCAN+rVV10's value. RPBE, without dispersion, has the same sign as r²SCAN+rVV10."}], "notes": ["HSE06-D3(BJ)'s values are less sure, since the program warned of the state “S in the top atomic layer”, the state “S in the second atomic layer”, the state “S in the third atomic layer (between the dimer rows)”, the state “S in the third atomic layer (under a dimer row)”, the state “S in the fourth atomic layer (between the dimer rows)”, the state “S in the fourth atomic layer (under a dimer row)”, the state “S in the sixth atomic layer” and the state “S in the ninth atomic layer” (dispersion reference change, gap may close).", "rev-vdW-DF2's values are less sure, since the program warned of the state “S in the third atomic layer (between the dimer rows)” and the state “S in the third atomic layer (under a dimer row)” (unconfirmed state, changed order).", "RPBE's values are less sure, since the program warned of the state “S in the third atomic layer (under a dimer row)” (changed order).", "r²SCAN+rVV10 on a finer k-mesh's values are less sure, since the program warned of the state “S in the third atomic layer (between the dimer rows)” and the state “S in the fourth atomic layer (between the dimer rows)” (unconfirmed state).", "In r²SCAN+rVV10 on a finer k-mesh the atoms' moments differ much from r²SCAN+rVV10's in the state “S in the fourth atomic layer (between the dimer rows)”."], "states": {"about": "All of these are r²SCAN+rVV10's, unless a key names another method. An atom's number is its place in the cell, and a bonded neighbour is any atom within about 1.3 times the sum of the covalent radii, which at a saddle can be a mere contact. Bader's charges are left out where their basins were doubtful, and on a slab with covalent bonds between like atoms, where their signs can mislead. Löwdin's are on another scale, and are too positive by the electrons that their orbitals miss, as their mean shows. Atoms' moments are Hirshfeld's. A slab's gap and edges are those of the whole thin slab at its k-points, surface states and underside included, so they aren't the material's own. Those points omit Γ, so they can overstate even the slab's gap, and serve only to compare states. The dipole is the whole cell's, and is positive where its positive end is on top.", "each": [{"state": "S in the top atomic layer", "formula": "Si₂₂₃H₃₂S", "forms_relaxed_by_dft": 3, "bonded_neighbours_Å": {"S11": "Si23 2.30, Si27 2.30, Si12 2.43"}, "loewdin_charges_e": {"S11": -0.13, "mean of all atoms": 0.04}, "gap_eV": {"r²SCAN+rVV10": 0.6, "HSE06-D3(BJ)": 0.98}, "band_edges_from_the_vacuum_eV": {"r²SCAN+rVV10": {"highest_filled": -5.35, "lowest_empty": -4.75}, "HSE06-D3(BJ)": {"highest_filled": -5.53, "lowest_empty": -4.55}}, "dipole_e_Å": -0.37, "positions_Å": "S11 8.30 7.69 24.37; Si12 10.69 7.69 24.79; Si23 7.85 5.75 23.22; Si27 7.85 9.62 23.22"}, {"state": "S in the second atomic layer", "formula": "Si₂₂₃H₃₂S", "forms_relaxed_by_dft": 7, "bonded_neighbours_Å": {"S23": "Si39 2.28, Si38 2.36, Si11 2.47, Si7 2.48"}, "loewdin_charges_e": {"S23": 0.01, "mean of all atoms": 0.04}, "moments_muB": {"cell": 0.0, "Si12": 0.53, "Si8": -0.51}, "gap_eV": {"r²SCAN+rVV10": 0.41, "HSE06-D3(BJ)": 0.71}, "band_edges_from_the_vacuum_eV": {"r²SCAN+rVV10": {"highest_filled": -5.2, "lowest_empty": -4.79}, "HSE06-D3(BJ)": {"highest_filled": -5.3, "lowest_empty": -4.59}}, "dipole_e_Å": -0.43, "positions_Å": "Si7 8.23 3.97 24.72; Si11 8.17 7.60 24.72; S23 7.81 5.79 23.09; Si38 5.75 5.77 21.96; Si39 9.64 5.77 21.73"}, {"state": "S in the third atomic layer (between the dimer rows)", "formula": "Si₂₂₃H₃₂S", "forms_relaxed_by_dft": 3, "bonded_neighbours_Å": {"S38": "Si58 2.34, Si54 2.35, Si22 2.36"}, "loewdin_charges_e": {"S38": -0.07, "mean of all atoms": 0.04}, "moments_muB": {"cell": 0.0, "Si8": -0.25, "Si23": -0.24, "Si9": 0.16, "Si14": 0.14}, "gap_eV": {"r²SCAN+rVV10": 0.22, "HSE06-D3(BJ)": 0.35}, "band_edges_from_the_vacuum_eV": {"r²SCAN+rVV10": {"highest_filled": -4.91, "lowest_empty": -4.69}, "HSE06-D3(BJ)": {"highest_filled": -4.85, "lowest_empty": -4.5}}, "dipole_e_Å": -0.49, "positions_Å": "Si22 3.64 5.89 23.17; S38 5.64 5.79 21.93; Si54 5.72 3.83 20.62; Si58 5.72 7.71 20.59"}, {"state": "S in the third atomic layer (under a dimer row)", "formula": "Si₂₂₃H₃₂S", "forms_relaxed_by_dft": 3, "bonded_neighbours_Å": {"S39": "Si55 2.29, Si59 2.29, Si24 2.47, Si23 2.47"}, "loewdin_charges_e": {"S39": -0.02, "mean of all atoms": 0.04}, "moments_muB": {"cell": -2.0, "Si8": -0.5, "Si11": -0.5}, "gap_eV": {"r²SCAN+rVV10": 0.32, "HSE06-D3(BJ)": 0.61}, "band_edges_from_the_vacuum_eV": {"r²SCAN+rVV10": {"highest_filled": -5.14, "lowest_empty": -4.82}, "HSE06-D3(BJ)": {"highest_filled": -5.25, "lowest_empty": -4.63}}, "dipole_e_Å": -0.54, "positions_Å": "Si23 7.83 5.68 23.32; Si24 11.39 5.85 23.32; S39 9.61 5.77 21.61; Si55 9.60 3.83 20.39; Si59 9.62 7.70 20.39"}, {"state": "S in the fourth atomic layer (between the dimer rows)", "formula": "Si₂₂₃H₃₂S", "forms_relaxed_by_dft": 3, "bonded_neighbours_Å": {"S58": "Si75 2.42, Si74 2.43, Si38 2.50, Si42 2.50"}, "loewdin_charges_e": {"S58": -0.06, "mean of all atoms": 0.04}, "moments_muB": {"cell": 0.0, "Si11": 0.16, "Si8": 0.15, "Si16": 0.15, "Si6": -0.15}, "gap_eV": {"r²SCAN+rVV10": 0.22, "HSE06-D3(BJ)": 0.34}, "band_edges_from_the_vacuum_eV": {"r²SCAN+rVV10": {"highest_filled": -4.98, "lowest_empty": -4.76}, "HSE06-D3(BJ)": {"highest_filled": -4.94, "lowest_empty": -4.6}}, "dipole_e_Å": -0.66, "positions_Å": "Si38 5.75 5.68 22.12; Si42 5.76 9.69 22.12; S58 5.78 7.69 20.62; Si74 3.85 7.69 19.13; Si75 7.69 7.69 19.14"}, {"state": "S in the fourth atomic layer (under a dimer row)", "formula": "Si₂₂₃H₃₂S", "forms_relaxed_by_dft": 4, "bonded_neighbours_Å": {"S59": "Si75 2.21, Si76 2.21"}, "loewdin_charges_e": {"S59": -0.27, "mean of all atoms": 0.04}, "moments_muB": {"cell": 0.0, "Si11": -0.45}, "gap_eV": {"r²SCAN+rVV10": 0.12, "HSE06-D3(BJ)": 0.16}, "band_edges_from_the_vacuum_eV": {"r²SCAN+rVV10": {"highest_filled": -4.79, "lowest_empty": -4.66}, "HSE06-D3(BJ)": {"highest_filled": -4.68, "lowest_empty": -4.52}}, "dipole_e_Å": -0.38, "positions_Å": "S59 9.62 7.69 20.38; Si75 7.75 7.69 19.19; Si76 11.50 7.69 19.20"}, {"state": "S in the sixth atomic layer", "formula": "Si₂₂₃H₃₂S", "forms_relaxed_by_dft": 4, "bonded_neighbours_Å": {"S87": "Si102 2.31, Si75 2.34, Si71 2.34"}, "loewdin_charges_e": {"S87": -0.08, "mean of all atoms": 0.04}, "moments_muB": {"cell": 0.0, "Si103": 0.36}, "gap_eV": {"r²SCAN+rVV10": 0.15, "HSE06-D3(BJ)": 0.2}, "band_edges_from_the_vacuum_eV": {"r²SCAN+rVV10": {"highest_filled": -4.91, "lowest_empty": -4.77}, "HSE06-D3(BJ)": {"highest_filled": -4.81, "lowest_empty": -4.61}}, "dipole_e_Å": -0.64, "positions_Å": "Si71 7.54 3.82 19.27; Si75 7.58 7.70 19.25; S87 7.46 5.76 17.95; Si102 5.68 5.76 16.49"}, {"state": "S in the ninth atomic layer", "formula": "Si₂₂₃H₃₂S", "forms_relaxed_by_dft": 3, "bonded_neighbours_Å": {"S139": "Si151 2.35, Si155 2.35, Si122 2.35"}, "loewdin_charges_e": {"S139": -0.08, "mean of all atoms": 0.04}, "moments_muB": {"cell": 0.0, "Si123": -0.29}, "gap_eV": {"r²SCAN+rVV10": 0.16, "HSE06-D3(BJ)": 0.19}, "band_edges_from_the_vacuum_eV": {"r²SCAN+rVV10": {"highest_filled": -4.91, "lowest_empty": -4.76}, "HSE06-D3(BJ)": {"highest_filled": -4.79, "lowest_empty": -4.6}}, "dipole_e_Å": -1.01, "positions_Å": "Si122 5.73 7.69 15.08; S139 7.61 7.69 13.66; Si151 7.66 5.73 12.35; Si155 7.65 9.64 12.35"}]}, "notes_on_the_results": {"doubts": ["As DFT relaxed the state “S in the third atomic layer (between the dimer rows)”, Si23–S38 parted.", "As DFT relaxed the state “S in the fourth atomic layer (under a dimer row)”, Si7–Si39, Si8–Si39 and Si15–Si43 formed, and Si39–S59 and Si43–S59 parted.", "The slab is bonded otherwise in the state “S in the third atomic layer (between the dimer rows)” than in “S in the ninth atomic layer” (Si23–S38 parted), so the energy between them includes that rebuilding.", "The slab is bonded otherwise in the state “S in the fourth atomic layer (under a dimer row)” than in “S in the ninth atomic layer” (Si8–Si39 and Si16–Si43 formed, and Si39–S59 and Si43–S59 parted), so the energy between them includes that rebuilding.", "In the state “S in the sixth atomic layer”, S87–Si103 has opened to 2.86 Å, so the dopant doesn't have all of that site's bonds.", "In the deep reference the dopant's carrier lies mostly on atoms of the surface. So that is no neutral dopant in the bulk, and each value depends on the reference's depth, through the two charges' attraction.", "The program warned of the electronic state or energy of the state “S in the third atomic layer (between the dimer rows)” (unconfirmed state).", "The program warned of the electronic state or energy of the state “S in the third atomic layer (under a dimer row)” (changed order).", "The program warned of the electronic state or energy of the state “S in the fourth atomic layer (between the dimer rows)” (unconfirmed state)."]}, "run_times": ["r²SCAN+rVV10 relaxation in our DFT code, with the learned potential PET-MAD choosing the steps, 40 runs (256 atoms): 182 to 2,296 s each on 16 vCPUs (AMD EPYC, Intel Xeon).", "r²SCAN+rVV10 single point in our DFT code, with a search for lower electronic states, 38 runs (256 atoms): 459 to 5,052 s each on 16 vCPUs (AMD EPYC, AMD EPYC 9755, Intel Xeon, Intel Xeon 6975P-C).", "a run of our DFT code that needed more memory, 10 runs (256 atoms): 146 to 3,187 s each on 16 vCPUs (AMD EPYC, Intel Xeon).", "r²SCAN+rVV10 single point in our DFT code, with a search for lower electronic states, 6 runs (256 atoms): 866 to 2,641 s each on 32 vCPUs (AMD EPYC, Intel Xeon).", "r²SCAN+rVV10 relaxation in our DFT code, with the learned potential PET-MAD choosing the steps, 4 runs (256 atoms): 595 to 1,528 s each on 32 vCPUs (AMD EPYC, Intel Xeon).", "rev-vdW-DF2 single point in our DFT code, with a search for lower electronic states, 8 runs (256 atoms): 361 to 1,313 s each on 16 vCPUs (AMD EPYC, Intel Xeon).", "RPBE single point in our DFT code, with a search for lower electronic states, 8 runs (256 atoms): 177 to 1,438 s each on 16 vCPUs (AMD EPYC, Intel Xeon).", "HSE06-D3(BJ) single point in our DFT code, with a search for lower electronic states, 8 runs (256 atoms): 33 to 56 s each on one H100.", "r²SCAN+rVV10 single point in our DFT code, with a search for lower electronic states, 8 runs (256 atoms): 727 to 1,819 s each on 60 vCPUs (AMD EPYC, Intel Xeon)."]}